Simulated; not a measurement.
{"formula": "Nb4SnB2As", "space_group": "P-6m2", "property": "Mössbauer parameters", "of": {"nucleus": "119Sn"}, "method": {"name": "r²SCAN", "program": "dft", "known_error": "In our tests its isomer shifts missed 27 measured ones by 0.12 mm/s on average, and its splittings were typically a quarter off, and too large for tin(II)."}, "notes": ["The parameters are for atoms at rest. Velocities are for the γ ray of 23.87 keV. The splitting has the sign of eQVzz, for the excited level's tabulated quadrupole moment Q of −132 mb (Stone, IAEA, INDC(NDS)-0833, 2021).", "The isomer shift is against CaSnO₃ or SnO₂, from the density at the nucleus by a straight line that is fitted to the measured shifts of 27 sites. How well it ranks similar crystals hasn't been tested.", "Spin–orbit coupling is left out, which can move the gradients at and beside Sn. In our tests it moved some heavy elements' by next to nothing, and Bi's in Bi₂Se₃ by over half.", "The remaining notes are on the crystal's structure and ground state.", "r²SCAN puts grey tin, the reference for Sn, about 0.1 eV per atom too far below white tin, the metal (against the real difference in Mehl et al., arXiv:2010.07168). So a metal's formation energy can be about 0.1 eV too high for each Sn atom, as our fit to measured intermetallics also finds, with a wide scatter. That changes its energy above the hull only where elemental Sn is a competing phase."], "structure": {"cell": {"a": 3.352, "c": 12.902}, "sites": [["Nb", "2g", 0, 0, 0.3606], ["Nb", "2h", "1/3", "2/3", 0.1737], ["Sn", "1a", 0, 0, 0], ["B", "2i", "2/3", "1/3", 0.2651], ["As", "1d", "1/3", "2/3", 0.5]], "relaxed_in": "r²SCAN", "starting_structure": "a calculated one from the Open Quantum Materials Database"}, "values": {"sites": {"Sn": {"isomer_shift_mm_per_s": 1.95, "quadrupole_splitting_mm_per_s": 2.3, "Vzz_1e21_V_per_m2": -27.7, "asymmetry": 0, "Vzz_axis": "along c"}}}, "ground_state": {"method": "r²SCAN", "program": "dft", "energy_above_hull_meV_per_atom": 42, "magnetic_order": "none"}, "notes_on_the_results": {"notes": ["By Löwdin's projections, Sn's valence shell holds 1.36 s and 2.72 p electrons, of which the p orbital along the axis of Vzz holds 1.12 electrons, and the two across it 0.80 each on average. These counts move charge from anions to cations, so they compare only between sites with like neighbours, and to about 0.03 electron. In our tests such counts followed large changes of a gradient, but not always those of about 10%. In a few test crystals an s electron was worth about +3.6 mm/s of shift, and a p electron −0.4."]}, "run_times": {"this_property": ["r²SCAN single point with electric field gradients (8 atoms, 4,032 k-points): 17 s on 16 vCPUs (AMD EPYC).", "r²SCAN single point with electric field gradients (8 atoms, 1,805 k-points): 27 s on 4 vCPUs (AMD EPYC).", "r²SCAN single point (8 atoms, 900 k-points): 22 s on 4 vCPUs (AMD EPYC).", "Together these used 7.8 vCPU-minutes."]}}